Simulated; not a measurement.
{"material": "Fddd TiSi₂(001) on P6/mmm YGa₂(11-20)", "family": "joints between two conductors", "design": {"substrate": "YGa2", "film": "TiSi2", "fit": 1}, "method": "One abrupt interface between two stoichiometric slabs in vacuum, at 0 K, with the film strained to the substrate. Indices are on the axes of each space group's standard setting. Each crystal was relaxed beforehand in r²SCAN+rVV10 in VASP. The learned potential PET-MAD ranked its faces and endings, and with D3 chose the arrangement, and but for magnetic metals and some other magnets set the film's thinning and inner displacements and each slab's far face, which DFT holds as they are. r²SCAN+rVV10 in our DFT code (PAW, 480 eV, dipole correction) relaxed up to 6 Å on each side of the interface, and the same atoms of each slab alone, for up to three pairs of endings. The values are those of the pair with the highest work of separation less the cost of its two cuts, which is the potential's less what the bare slabs gain in DFT.", "check_against_measurements": {"summary": "The works were compared with published values for 30 pairs. The 6 pairs of solid elements, whose values rest on estimated surface energies, were 0.27 J/m² off (root mean square), but the 24 of a metal on a carbide, nitride or boride, mostly measured as liquid drops and then raised by 28% (the median by which the solid metals' calculated surface energies exceed their liquids' measured surface tensions), were 1.3 J/m² too high on average, and their differences hardly beat predicting none (1.15 against 1.26 J/m²). The work functions of 41 faces, nearly all of elements, were 0.31 eV off, and 0.11 eV too low on average. Works between other compounds, and the distance, are unchecked. About a fifth of the library was added after this comparison: most of its magnets, ordered alloys and semimetals, every crystal of over 24 atoms, and those with Pr, Nd or a noble gas.", "properties": {"work of separation": {"bar": "missed, with an error in a change of 1.18 J/m², against a bar of 0.45 and 1.44 for predicting no change", "least_change_taken_as_resolved": "1.45 J/m²"}, "contact potential": {"bar": "missed, with an error in a change of 0.41 eV, against a bar of 0.30 and 0.82 for predicting no change", "least_change_taken_as_resolved": "0.45 eV"}}}, "warnings": ["Nothing tests how far the two crystals would react in time, or whether this interface could be grown. Other faces, endings or oxygen contents can give very different values."], "substrate": {"formula": "YGa2", "space_group": "P6/mmm", "lattice_lengths_A": [4.164, 4.164, 4.111], "face": "(11-20)", "cells_in_the_ending": 1, "outer_planes_before_relaxing": "YGa₂, YGa₂ at 2.1 Å", "on_the_relaxed_bare_face": "each element's outermost atom lies at a depth of 0.0 Å for Ga and 0.3 Å for Y", "bare_work_function_eV": 4.3}, "film": {"formula": "TiSi2", "space_group": "Fddd", "lattice_lengths_A": [4.777, 8.226, 8.508], "face": "(001)", "cells_in_the_ending": 1, "outer_planes_before_relaxing": "TiSi₂, TiSi₂ at 2.1 Å", "on_the_relaxed_bare_face": "each element's outermost atom lies at a depth of 0.0 Å for Si and 0.0 Å for Ti", "note": "The lattice lengths are the unstrained crystal's, and the bare levels the strained film's.", "bare_work_function_eV": 3.71}, "fit": "3 cells of TiSi₂(001) on 2 of YGa₂(11-20), with [010] along [0001], in 59.3 Å² and 90 atoms; the film is strained by +0.6% and −0.1% in the plane and +0.2% along its normal", "values": {"work_of_separation_J_per_m2": 2.63, "shortest_distance_across_A": 2.48, "contact_potential_eV": -0.6}, "standard_errors": {}, "definitions": {"work_of_separation_J_per_m2": "The energy to part the interface into two relaxed slabs, with the film still strained.", "shortest_distance_across_A": "The shortest distance between an atom of the substrate and one of the film.", "contact_potential_eV": "The film's work function less the substrate's, on the bare faces that join."}, "search": ["the learned potential PET-MAD, with D3's dispersion, relaxed 32 placings, and has a work of separation of 2.75 J/m² for this one", "YGa₂ ends, before relaxing and in one cell of its face, in YGa₂, YGa₂ at 2.1 Å", "TiSi₂ ends, before relaxing and in one cell of its face, in TiSi₂, TiSi₂ at 2.1 Å"], "other_endings": [], "bonding": "shortest distance across 2.48 Å (Si–Ga, the film's atom first); contacts within 1.17 times their covalent radii and 0.7 Å of both atoms' shortest: Si–Ga 13.5 per nm² at 2.48–2.60 Å, Si–Y 6.7 per nm² at 2.93–2.97 Å, Ti–Ga 13.5 per nm² at 2.96–3.14 Å, Ti–Y 3.4 per nm² at 2.97 Å", "structure": {"cell_A": [[-8.221, 0.0, 0.0], [-4.111, -7.212, 0.0], [0.0, 0.0, 38.4]], "symbols": "Y Ga Ga Y Ga Ga Y Ga Ga Y Ga Ga Y Ga Ga Y Ga Ga Y Ga Ga Y Ga Ga Y Ga Ga Y Ga Ga Y Ga Ga Y Ga Ga Ti Si Si Ti Si Si Ti Si Si Ti Si Si Ti Si Si Ti Si Si Ti Si Si Ti Si Si Ti Si Si Ti Si Si Ti Si Si Ti Si Si Ti Si Si Ti Si Si Ti Si Si Ti Si Si Ti Si Si Ti Si Si", "substrate_atoms": 36, "positions_from_the_learned_potential_A": [[-8.22, -3.61, 7.8], [-6.17, -5.95, 7.5], [-6.17, -1.27, 7.5], [-8.22, -0.0, 9.78], [-6.17, -2.37, 9.77], [-6.17, -4.84, 9.77], [-8.22, -3.61, 11.88], [-6.16, -6.0, 11.9], [-6.17, -1.21, 11.9], [-0.0, -0.0, 13.99], [-6.17, -2.41, 13.97], [-6.19, -4.8, 13.98], [-8.22, -3.61, 16.22], [-6.13, -5.98, 16.07], [-6.11, -1.24, 16.06], [-8.25, -7.0, 17.85], [-6.01, -2.33, 18.31], [-5.96, -4.93, 18.36], [-4.11, -3.61, 7.8], [-10.28, -5.95, 7.5], [-2.06, -1.27, 7.5], [-4.11, -0.0, 9.78], [-2.06, -2.37, 9.77], [-10.28, -4.84, 9.77], [-4.11, -3.61, 11.88], [-10.27, -6.0, 11.9], [-2.06, -1.21, 11.9], [-8.22, -7.2, 13.99], [-2.06, -2.41, 13.98], [-10.29, -4.8, 13.97], [-4.11, -3.61, 16.01], [-10.33, -5.97, 16.05], [-2.09, -1.23, 16.07], [-8.2, -0.21, 17.85], [-2.29, -2.29, 18.36], [-10.46, -4.88, 18.3], [-10.32, -4.8, 30.9], [-9.02, -2.3, 30.88], [-3.41, -2.5, 30.88], [-8.26, -3.6, 28.81], [-1.39, -1.18, 28.78], [-2.8, -3.61, 28.78], [-2.09, -2.4, 26.67], [-4.87, -2.39, 26.68], [-7.54, -2.41, 26.68], [-4.15, -3.6, 24.6], [-9.58, -3.6, 24.56], [-2.81, -1.19, 24.59], [-10.3, -4.83, 22.45], [-8.96, -2.42, 22.36], [-3.42, -2.38, 22.53], [-4.16, -1.26, 20.42], [-1.33, -1.09, 20.32], [-2.91, -3.58, 20.45], [-6.21, -7.21, 30.9], [-4.91, -4.7, 30.88], [-7.52, -4.9, 30.88], [-4.15, -6.0, 28.81], [-5.5, -3.59, 28.78], [-6.91, -6.02, 28.78], [-6.2, -4.8, 26.67], [-8.98, -4.79, 26.68], [-3.43, -4.81, 26.68], [-8.25, -5.99, 24.57], [-5.49, -6.02, 24.59], [-6.94, -3.6, 24.56], [-6.21, -7.21, 22.47], [-4.88, -4.82, 22.53], [-7.57, -4.77, 22.37], [-8.26, -3.6, 20.12], [-5.38, -3.61, 20.44], [-6.98, -6.09, 20.34], [-6.21, -2.4, 30.9], [-9.02, -7.1, 30.88], [-7.52, -0.1, 30.88], [-4.15, -1.2, 28.81], [-9.61, -5.99, 28.78], [-6.91, -1.21, 28.78], [-10.31, -7.21, 26.67], [-4.87, -7.2, 26.68], [-3.43, -0.0, 26.68], [-8.27, -1.21, 24.57], [-5.49, -1.2, 24.58], [-11.03, -6.0, 24.58], [-6.22, -2.38, 22.46], [-4.86, -0.01, 22.49], [-11.67, -7.19, 22.49], [-4.14, -5.94, 20.42], [-9.63, -6.12, 20.33], [-6.9, -1.11, 20.35]], "relaxed_positions_A": [[-8.22, -3.61, 7.8], [-6.17, -5.95, 7.5], [-6.17, -1.27, 7.5], [-8.22, -0.0, 9.78], [-6.17, -2.37, 9.77], [-6.17, -4.84, 9.77], [-8.22, -3.61, 11.88], [-6.16, -6.0, 11.9], [-6.17, -1.21, 11.9], [-0.01, 0.0, 13.98], [-6.16, -2.42, 13.97], [-6.21, -4.8, 13.98], [-8.23, -3.6, 16.2], [-6.13, -5.98, 16.07], [-6.13, -1.24, 16.05], [-8.26, -7.04, 17.86], [-6.08, -2.34, 18.31], [-6.01, -4.93, 18.4], [-4.11, -3.61, 7.8], [-10.28, -5.95, 7.5], [-2.06, -1.27, 7.5], [-4.11, -0.0, 9.78], [-2.06, -2.37, 9.77], [-10.28, -4.84, 9.77], [-4.11, -3.61, 11.88], [-10.27, -6.0, 11.9], [-2.06, -1.21, 11.9], [-8.22, -7.21, 13.98], [-2.02, -2.41, 13.98], [-10.29, -4.79, 13.97], [-4.12, -3.6, 16.06], [-10.34, -5.97, 16.05], [-2.11, -1.23, 16.07], [-8.21, -0.17, 17.86], [-2.25, -2.27, 18.4], [-10.4, -4.86, 18.31], [-10.31, -4.8, 30.99], [-9.01, -2.3, 30.97], [-3.4, -2.5, 30.97], [-8.25, -3.6, 28.9], [-1.38, -1.18, 28.87], [-2.79, -3.61, 28.87], [-2.08, -2.4, 26.76], [-4.86, -2.39, 26.77], [-7.53, -2.41, 26.77], [-4.14, -3.6, 24.69], [-9.58, -3.61, 24.63], [-2.8, -1.18, 24.66], [-10.29, -4.82, 22.49], [-8.97, -2.41, 22.41], [-3.39, -2.4, 22.58], [-4.14, -1.28, 20.45], [-1.28, -1.07, 20.34], [-2.9, -3.6, 20.46], [-6.2, -7.21, 30.99], [-4.89, -4.7, 30.97], [-7.51, -4.9, 30.97], [-4.14, -6.0, 28.9], [-5.49, -3.59, 28.87], [-6.9, -6.02, 28.87], [-6.19, -4.8, 26.76], [-8.97, -4.8, 26.77], [-3.42, -4.81, 26.77], [-8.25, -5.99, 24.65], [-5.48, -6.02, 24.66], [-6.92, -3.59, 24.63], [-6.19, -7.21, 22.5], [-4.88, -4.81, 22.58], [-7.53, -4.8, 22.42], [-8.25, -3.6, 20.16], [-5.36, -3.61, 20.46], [-6.99, -6.13, 20.34], [-6.2, -2.4, 30.99], [-9.01, -7.11, 30.97], [-7.51, -0.1, 30.97], [-4.14, -1.2, 28.9], [-9.6, -5.99, 28.87], [-6.9, -1.21, 28.87], [-10.3, -7.21, 26.76], [-4.86, -7.2, 26.77], [-3.42, -0.01, 26.77], [-8.25, -1.21, 24.65], [-5.48, -1.21, 24.65], [-11.02, -6.0, 24.65], [-6.2, -2.38, 22.49], [-4.84, 0.0, 22.55], [-11.66, -7.21, 22.55], [-4.13, -5.93, 20.46], [-9.62, -6.12, 20.34], [-6.88, -1.08, 20.35]], "largest_force_eV_per_A": 0.011}, "run_times": ["structure search with the learned potential PET-MAD and D3 (90 atoms): 123 s on 16 vCPUs (AMD EPYC).", "r²SCAN+rVV10 relaxation of a slab in our DFT code, 3 runs (36 to 90 atoms): 33 to 134 s each on 16 vCPUs (Intel Xeon).", "r²SCAN+rVV10 single point of a slab in our DFT code, 3 runs (36 to 90 atoms): 56 to 219 s each on 16 vCPUs (Intel Xeon)."]}